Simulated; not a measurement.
{"formula": "RbSb(CO3)2", "space_group": "C2/c", "property": "spin–orbit splittings at the band edges", "method": {"name": "r²SCAN with spin–orbit coupling", "program": "dft", "known_error": "In our tests on 11 semiconductors with no atom heavier than tellurium, r²SCAN's split-off energies were typically 5% under the measured ones (in Carrier and Wei, arXiv:cond-mat/0403409), while its gaps are usually too narrow, and its spin splittings have had only one test against measurement (Sakano et al., arXiv:1205.3005)."}, "notes": ["The bands, and so the gap, were made self-consistent with spin–orbit coupling, with no atom moved.", "The crystal has an inversion, which with time reversal keeps every level twofold, so no band's spins are split.", "Coordinates of k are in the reciprocal axes of the conventional cell.", "The remaining notes are on the crystal's structure and ground state.", "The gap in r²SCAN is typically 20 to 30% too narrow, by our tests."], "structure": {"cell": {"a": 9.204, "b": 10.148, "c": 7.465, "beta": 115}, "sites": [["Rb", "4e", 0, 0.1292, 0.25], ["Sb", "4e", 0, 0.5712, 0.25], ["C", "8f", 0.2155, 0.3918, 0.2818], ["O", "8f", 0.0719, 0.4076, 0.1278], ["O", "8f", 0.1986, 0.2044, 0.6991], ["O", "8f", 0.246, 0.4885, 0.4082]], "relaxed_in": "r²SCAN", "starting_structure": "a calculated one from the Alexandria database"}, "values": {"r²SCAN_gap_without_the_coupling_eV": 4.84, "r²SCAN_gap_with_the_coupling_eV": 4.78, "valence_top_at": "zone-boundary point k = (0, 1, 0)", "conduction_bottom_at": "zone-boundary point k = (0.5, 0.5, 0)", "valence_spin_splitting_meV": 0, "valence_spin_splitting_coefficient_α_eV_Å": 0, "conduction_spin_splitting_meV": 0, "conduction_spin_splitting_coefficient_α_eV_Å": 0}, "ground_state": {"method": "r²SCAN", "program": "dft", "energy_above_hull_meV_per_atom": 18, "magnetic_order": "none"}, "notes_on_the_results": {"notes": ["Without the coupling, neither edge is a threefold level that lies clear of the other bands, so no split-off energy is given."]}, "run_times": {"this_property": ["r²SCAN+SOC single point with band energies (20 atoms, 36 k-points, with a search for the band edges over many further k-points): 19 s on 16 vCPUs (Intel Xeon)."]}}